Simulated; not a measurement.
{"formula": "Ir7Al", "space_group": "Fm-3m", "property": "optical response and colour of a metal", "method": {"name": "r²SCAN", "program": "dft", "known_error": "In our tests on 21 metals, its reflectance near 633 nm missed the measured one by 4 percentage points in the median, but by 19 to 28 in copper, TiN and AuAl₂, and in an earlier test by 38 in VN."}, "notes": ["The spectrum is that of independent particles, without local fields or spin–orbit coupling. The free electrons' damping isn't calculated, but taken as 0.1 eV. The transitions between bands are smeared by 0.1 eV, and their lifetimes, which would smooth peaks and dips, are left out.", "A reflectance is a flat surface's at normal incidence, and the colour is that of its mirror reflection in daylight. They and ε are means over polarisations. The film is free-standing and has that mean ε, and the sunlight is AM1.5G. The sphere is far smaller than the wavelength, and a value for a range is a mean over photon energy.", "The lowest plasmon is taken as the first energy at which ε₁ rises through zero with an ε₂ under 2, or under 5 if that zero is sharp."], "structure": {"cell": {"a": 7.672}, "sites": [["Ir", "4a", 0, 0, 0], ["Ir", "24d", 0, 0.25, 0.25], ["Al", "4b", 0.5, 0.5, 0.5]], "relaxed_in": "r²SCAN", "starting_structure": "a calculated one from the Alexandria database"}, "values": {"unscreened_plasma_energy_of_free_electrons_eV": 7.53, "lowest_plasmon_eV": null, "interband_onset_eV": null, "reflectance_percent": {"450 nm": 71, "550 nm": 70, "633 nm": 71, "650 nm": 71}, "permittivity_at_633_nm": {"ε1": -16, "ε2": 32}, "interband_ε2": {"0.5 eV": 111, "0.75 eV": 80, "1 eV": 46, "1.25 eV": 44, "1.5 eV": 36, "2 eV": 31, "3 eV": 15, "5 eV": 9.8}, "plasmonic_quality_−ε1/ε2_at_633_nm": 0.5, "colour_CIELAB": {"L*": 87, "a*": 1, "b*": 0, "C*": 1}, "sunlight_absorbed_by_an_opaque_piece_percent": 24, "daylight_through_a_10_nm_film_percent": 13, "absorption_of_a_small_sphere_in_water_um2_per_um3": {"400 to 700 nm": 9.8, "700 to 1350 nm": 2.5}, "mean_interband_ε2_from_800_to_2500_nm": 60}, "ground_state": {"method": "r²SCAN", "program": "dft", "energy_above_hull_meV_per_atom": 11, "magnetic_order": "none"}, "notes_on_the_results": {"notes": ["The mean ε₁ first rises through zero at 7.29 eV, but with an ε₂ of 4.7 that is too damped to count as a plasmon. With such a loss a zero counts only if its width is under a fifth of its energy, and this one's width is 5.54 eV. The mean ε has no plasmon up to 24 eV.", "The mean ε₂ of the transitions between bands is already over 1 at 0.3 eV, the lowest energy that is looked at, so no onset is given.", "The absorption of a small sphere of it in water has no strong, clear peak between 0.5 and 5 eV, but rises to 53 μm² per μm³ by 5 eV. The sphere's plasmon needs ε₁ near −3.5 and a small ε₂."]}, "run_times": {"this_property": ["r²SCAN single point with independent-particle optics (8 atoms, 8×8×8 k-mesh, 71 empty bands): 3.0 min on 4 vCPUs (AMD EPYC)."]}}